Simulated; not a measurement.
{"series": "Au on Sb's site in different crystals", "what_changes": "the host, in order of its band gap", "about": "These values are gathered from the members' own records, and the series may have further members that aren't given here. A pair of members is compared in the methods that have both. The methods disagree on it if two put it in opposite orders, each by more than any stated margin, and it's otherwise too close to tell if one is within that margin. Signs are counted likewise. A percentage is null where the mean size is within the margin. Agreement between methods doesn't show that they're right.", "quantities": [{"quantity": "the donor level, at which it stops being positive, in eV below the conduction-band bottom", "methods_and_checks": ["Each member is one guest atom in a supercell at one k-point, corrected for the cell's size, and usually by a larger cell in r²SCAN, which in narrow gaps has four. With VASP its structures were searched for in PBEsol and relaxed in r²SCAN, with rVV10 where that is named. The hybrids HSE06 and DD-RSH-CAM, in our DFT code, start mainly from those and from each other's, and r²SCAN's levels are set against HSE06's band edges, so the three aren't independent. Spin–orbit coupling is left out. Where an element has several sites, members may be on different ones. A value that isn't settled is left out, and the members' own records have further doubts. On 104 measured levels r²SCAN was 14% of the gap off on average, which passed our mark. It missed on 3d metals on a site and in Ge. On 105 measured levels HSE06 was 13% of the gap off on average, which passed our mark. It missed on 3d metals on a site, on interstitials and in Ge. On 98 measured levels DD-RSH-CAM was 16% of the gap off on average, which passed our mark. It missed on 3d metals on a site, on interstitials, in Ge, on single acceptors, on interstitial hydrogen and on 3d metals. The tests of the method as it's run here weren't blind: the calculation, and our rules for which values count, were refined after results on those cases had been seen, though nothing was fitted to them. In earlier blind tests against measurement, all three passed our mark on hydrogen and missed it on single donors, and r²SCAN passed it on 3d metals and missed it on single acceptors. A level in the gap is never negative, so the tally of signs says nothing here."], "members": [{"member": "Sb2Te3 (R-3m)", "note": "None is counted, though there may be one, in r²SCAN+rVV10. It isn't settled in HSE06 and DD-RSH-CAM."}, {"member": "BiSbTe3 (P2/m)", "note": "None is counted, though there may be one, in r²SCAN+rVV10. It isn't settled in HSE06 and DD-RSH-CAM."}, {"member": "Sb2Se3 (Pnma)", "note": "It is (+4/0) in each method.", "r²SCAN+rVV10": 1.26, "HSE06": 1.21, "DD-RSH-CAM": 1.18}, {"member": "Sb2S3 (Pnma)", "note": "It is (+2/0) in each method.", "r²SCAN+rVV10": 1.57, "HSE06": 1.49, "DD-RSH-CAM": 1.47}], "agreement": {"margin": 0.05, "all methods": {"on_each_member's_sign": {"agree": 2, "disagree": 0}, "on_each_pair's_order": {"agree": 1, "disagree": 0}}, "HSE06 against r²SCAN+rVV10": {"on_each_member's_sign": {"agree": 2, "disagree": 0}, "on_each_pair's_order": {"agree": 1, "disagree": 0}, "mean_difference": -0.065, "mean_absolute_difference_as_percent_of_the_mean_size": 4.6, "mean_absolute_difference_in_changes_between_members_as_percent_of_their_mean_size": 9.7}, "DD-RSH-CAM against r²SCAN+rVV10": {"on_each_member's_sign": {"agree": 2, "disagree": 0}, "on_each_pair's_order": {"agree": 1, "disagree": 0}, "mean_difference": -0.09, "mean_absolute_difference_as_percent_of_the_mean_size": 6.4, "mean_absolute_difference_in_changes_between_members_as_percent_of_their_mean_size": 6.5}}}, {"quantity": "the acceptor level, at which it turns negative, in eV above the valence-band top", "methods_and_checks": ["Each member is one guest atom in a supercell at one k-point, corrected for the cell's size, and usually by a larger cell in r²SCAN, which in narrow gaps has four. With VASP its structures were searched for in PBEsol and relaxed in r²SCAN, with rVV10 where that is named. The hybrids HSE06 and DD-RSH-CAM, in our DFT code, start mainly from those and from each other's, and r²SCAN's levels are set against HSE06's band edges, so the three aren't independent. Spin–orbit coupling is left out. Where an element has several sites, members may be on different ones. A value that isn't settled is left out, and the members' own records have further doubts. On 104 measured levels r²SCAN was 14% of the gap off on average, which passed our mark. It missed on 3d metals on a site and in Ge. On 105 measured levels HSE06 was 13% of the gap off on average, which passed our mark. It missed on 3d metals on a site, on interstitials and in Ge. On 98 measured levels DD-RSH-CAM was 16% of the gap off on average, which passed our mark. It missed on 3d metals on a site, on interstitials, in Ge, on single acceptors, on interstitial hydrogen and on 3d metals. The tests of the method as it's run here weren't blind: the calculation, and our rules for which values count, were refined after results on those cases had been seen, though nothing was fitted to them. In earlier blind tests against measurement, all three passed our mark on hydrogen and missed it on single donors, and r²SCAN passed it on 3d metals and missed it on single acceptors. A level in the gap is never negative, so the tally of signs says nothing here."], "members": [{"member": "Sb2Te3 (R-3m)", "note": "None is counted, though there may be one, in r²SCAN+rVV10. It isn't settled in HSE06 and DD-RSH-CAM."}, {"member": "BiSbTe3 (P2/m)", "note": "None is counted, though there may be one, in r²SCAN+rVV10. It isn't settled in HSE06 and DD-RSH-CAM."}, {"member": "Sb2Se3 (Pnma)", "r²SCAN+rVV10": 0.65, "HSE06": 0.62, "DD-RSH-CAM": 0.5}, {"member": "Sb2S3 (Pnma)", "note": "It is (0/−2) in r²SCAN+rVV10 and HSE06.", "r²SCAN+rVV10": 0.84, "HSE06": 0.77, "DD-RSH-CAM": 0.67}], "agreement": {"margin": 0.05, "all methods": {"on_each_member's_sign": {"agree": 2, "disagree": 0}, "on_each_pair's_order": {"agree": 1, "disagree": 0}}, "HSE06 against r²SCAN+rVV10": {"on_each_member's_sign": {"agree": 2, "disagree": 0}, "on_each_pair's_order": {"agree": 1, "disagree": 0}, "mean_difference": -0.05, "mean_absolute_difference_as_percent_of_the_mean_size": 6.7, "mean_absolute_difference_in_changes_between_members_as_percent_of_their_mean_size": 21.1}, "DD-RSH-CAM against r²SCAN+rVV10": {"on_each_member's_sign": {"agree": 2, "disagree": 0}, "on_each_pair's_order": {"agree": 1, "disagree": 0}, "mean_difference": -0.16, "mean_absolute_difference_as_percent_of_the_mean_size": 21.5, "mean_absolute_difference_in_changes_between_members_as_percent_of_their_mean_size": 10.5}}}, {"quantity": "formation energy from the elements at 0 K, with the Fermi level in mid-gap, in eV", "methods_and_checks": ["The guest comes from its element at 0 K, and any atom that it replaces returns to its own, so no compound limits their chemical potentials. The Fermi level is in the middle of HSE06's gap, and each method has its own lowest charge there. The elements have r²SCAN's structures and magnetic orders in each method, but for weak moments and moves worth under 0.05 eV, and any change that r²SCAN found in a larger supercell is added in each. Unless it's noted otherwise, the r²SCAN and rev-vdW-DF2 values are VASP's, shifted by our DFT code's difference from it on single points in r²SCAN. The HSE06 value comes from the same code and supercells as its levels, with no dispersion forces. The rev-vdW-DF2 value comes from single points in VASP on r²SCAN's structures and spins, at each charge within 0.5 eV of the lowest in r²SCAN. HSE06's and rev-vdW-DF2's formation energies haven't been checked against measurements."], "members": [{"member": "Sb2Te3 (R-3m)", "r²SCAN+rVV10": 0.14, "rev-vdW-DF2": 0.29}, {"member": "BiSbTe3 (P2/m)", "r²SCAN+rVV10": 0.48, "rev-vdW-DF2": 0.63}, {"member": "Sb2Se3 (Pnma)", "note": "The charge in mid-gap is −1 in r²SCAN+rVV10, −2 in HSE06, −1 in rev-vdW-DF2.", "r²SCAN+rVV10": 1.19, "HSE06": 1.06, "rev-vdW-DF2": 1.22}, {"member": "Sb2S3 (Pnma)", "r²SCAN+rVV10": 1.28, "HSE06": 1.05, "rev-vdW-DF2": 1.31}], "agreement": {"margin": 0.1, "all methods": {"on_each_member's_sign": {"agree": 4, "disagree": 0}, "on_each_pair's_order": {"agree": 5, "disagree": 0, "too_close_to_tell": 1}}, "rev-vdW-DF2 against r²SCAN+rVV10": {"on_each_member's_sign": {"agree": 4, "disagree": 0}, "on_each_pair's_order": {"agree": 5, "disagree": 0, "too_close_to_tell": 1}, "mean_difference": 0.09, "mean_absolute_difference_as_percent_of_the_mean_size": 11.7, "mean_absolute_difference_in_changes_between_members_as_percent_of_their_mean_size": 11.6}, "HSE06 against r²SCAN+rVV10": {"on_each_member's_sign": {"agree": 2, "disagree": 0}, "on_each_pair's_order": {"agree": 0, "disagree": 0, "too_close_to_tell": 1}, "mean_difference": -0.18, "mean_absolute_difference_as_percent_of_the_mean_size": 14.6, "mean_absolute_difference_in_changes_between_members_as_percent_of_their_mean_size": null}}}]}